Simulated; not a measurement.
{"formula": "Y3RhPt2Al2Sn", "space_group": "Amm2", "property": "relaxed structure and formation energy", "method": {"name": "r²SCAN", "program": "dft", "known_error": "On alloys and other crystals with few anions or none in our tests, it missed measured formation enthalpies by 0.05 eV per atom and volumes by 1.5% on average. Its competing phases and elements may have used any of our builds. Put on one zero, their energies agreed within 0.13 meV per atom in nine of ten, but about one magnetic run in fifty ended in another state."}, "notes": ["A learned potential took the relaxation's first steps, and DFT finished it. No distortion of lower symmetry was looked for, except any that an order of spins or orbitals brings, so the crystal may be unstable against one.", "The values with spin–orbit coupling rest on a further run, with no atom moved. All the others leave it out.", "The hull is built from a list of measured and predicted phases of these elements, in the same method. Most of those were relaxed by a learned potential and then loosely by DFT, which in a few left the potential's cell as it was.", "In our tests the cohesive energies of 22 transition metals missed by 0.4 eV per atom on average, and a compound carries its elements' errors in proportion.", "The states at the Fermi level are averaged over about 0.1 eV.", "A label such as Y1 counts that element's sites, in the structure's order.", "Our list of phases has no other structure of this formula, so none was compared.", "r²SCAN puts grey tin, the reference for Sn, about 0.1 eV per atom too far below white tin, the metal (against the real difference in Mehl et al., arXiv:2010.07168). So a metal's formation energy can be about 0.1 eV too high for each Sn atom, as our fit to measured intermetallics also finds, with a wide scatter. That changes its energy above the hull only where elemental Sn is a competing phase."], "structure": {"cell": {"a": 3.885, "b": 12.606, "c": 7.424}, "sites": [["Y", "2a", 0, 0, 0], ["Y", "4d", 0, 0.208, 0.3852], ["Rh", "2a", 0, 0, 0.614], ["Pt", "4e", 0.5, 0.1714, 0.0862], ["Al", "4e", 0.5, 0.121, 0.7155], ["Sn", "2b", 0.5, 0, 0.3492]], "relaxed_in": "r²SCAN", "before_relaxation": {"source": "a calculated one from the Open Quantum Materials Database", "space_group": "Amm2", "cell": {"a": 3.92, "b": 12.635, "c": 7.431}, "sites": [["Y", "2a", 0, 0, 0], ["Y", "4d", 0, 0.2073, 0.3862], ["Rh", "2a", 0, 0, 0.6155], ["Pt", "4e", 0.5, 0.1715, 0.0865], ["Al", "4e", 0.5, 0.122, 0.7172], ["Sn", "2b", 0.5, 0, 0.3499]]}}, "values": {"formation_energy_eV_per_atom": -1.119, "energy_above_hull_meV_per_atom": 51, "cohesive_energy_eV_per_atom": 5.52, "band_gap_eV": 0.0, "states_at_fermi_level_per_eV_per_atom": 0.76, "unenhanced_sommerfeld_coefficient_mJ_per_K2_per_mol_of_atoms": 1.8, "density_g_per_cm3": 8.52, "volume_Å3_per_atom": 20.19, "magnetic_order": "none", "formation_energy_with_spin_orbit_eV_per_atom": -1.113, "band_gap_with_spin_orbit_eV": 0.0, "states_at_fermi_level_with_spin_orbit_per_eV_per_atom": 0.66, "dimensions_of_bonding": 3, "is_polar": true, "nearest_neighbours_Å": {"Rh–Al": 2.58, "Rh–Sn": 2.76, "Pt–Al": 2.79, "Y–Rh": 2.87, "Y–Pt": 2.88}, "neighbours": {"Y1": "1 Rh at 2.87 Å, 4 Pt at 2.97 Å, 2 Sn at 3.24 Å and 4 Al at 3.25 Å", "Y2": "4 Pt (2 at 2.88 and 2 at 2.99 Å), 1 Rh at 3.12 Å, 4 Al (2 at 3.16 and 2 at 3.31 Å) and 2 Sn at 3.27 Å", "Rh": "4 Al at 2.58 Å, 2 Sn at 2.76 Å and 3 Y (1 at 2.87 and 2 at 3.12 Å)", "Pt": "2 Al at 2.79 and 2.82 Å, 6 Y (2 at 2.88, 2 at 2.97 and 2 at 2.99 Å) and 1 Sn at 2.91 Å", "Al": "2 Rh at 2.58 Å, 2 Pt at 2.79 and 2.82 Å, 1 Al at 3.05 Å, 1 Sn at 3.12 Å and 6 Y (2 at 3.16, 2 at 3.25 and 2 at 3.31 Å)", "Sn": "2 Rh at 2.76 Å, 2 Pt at 2.91 Å, 2 Al at 3.12 Å and 6 Y (2 at 3.24 and 4 at 3.27 Å)"}, "shortest_distances_of_other_pairs_Å": {"Y–Y": 3.78, "Rh–Rh": 3.88, "Pt–Pt": 3.88, "Sn–Sn": 3.88}, "lowest_mixture_of_other_formulas": [{"formula": "Y2PtSn", "space_group": "P2_1/m", "share_of_atoms": 0.444, "formation_energy_eV_per_atom": -1.12, "structure_is_from": "Alexandria"}, {"formula": "YPtAl", "space_group": "Pnma", "share_of_atoms": 0.333, "formation_energy_eV_per_atom": -1.241, "structure_is_from": "the Materials Project"}, {"formula": "RhAl", "space_group": "Pm-3m", "share_of_atoms": 0.222, "formation_energy_eV_per_atom": -1.167, "structure_is_from": "the Materials Project"}], "energy_above_that_mixture_meV_per_atom": 51}, "notes_on_the_results": {"notes": ["The formation energy is relative to hcp Y (ferromagnetic in r²SCAN, unlike the real metal; the moments lower that metal by about 40 meV per Y atom), fcc Rh, fcc Pt, fcc Al and grey Sn.", "No lower state came from starting with parallel or opposed spins."]}, "run_times": {"relaxation_and_ground_state": ["The learned potential PET-MAD, first guess at the structure, which DFT may not use (9 atoms): 9 s on 4 vCPUs (Intel Xeon).", "r²SCAN single point, 9 runs (9 atoms): from 9 s (48 k-points, spin-polarised) to 24 s (480 k-points) on 4 vCPUs (AMD EPYC), summing to 2.6 min.", "r²SCAN single point, 5 runs (spin-polarised, light settings): from 9 s (9 atoms, 180 k-points) to 19 s (18 atoms, 96 k-points) on 16 vCPUs (AMD EPYC), summing to 75 s.", "r²SCAN relaxation, 2 runs (9 atoms): 13 s (224 k-points, 6 steps) and 30 s (480 k-points, 8 steps) on 16 vCPUs (AMD EPYC).", "r²SCAN single point with band energies (9 atoms, 240 k-points, bands at 198 k-points): 17 s on 16 vCPUs (AMD EPYC).", "r²SCAN single point with density of states (9 atoms, 128 k-points, 1,024-point k-mesh for the density of states): 14 s on 16 vCPUs (AMD EPYC).", "r²SCAN+SOC single point with density of states (9 atoms, 128 k-points, 1,024-point k-mesh for the density of states): 38 s on 16 vCPUs (AMD EPYC).", "Together these used 61 vCPU-minutes."]}}